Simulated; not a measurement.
{"formula": "Ag3CoF6", "space_group": "Immm", "property": "effective masses", "method": {"name": "r²SCAN+U without spin–orbit coupling or phonons, as the bare bands' conductivity masses, averaged over each edge's carriers at 300 K", "program": "The DFT code and BoltzTraP2 26.3.1", "known_error": "We have no test on the edges of a gap that may lie between d levels, whose masses depend strongly on the functional and the U."}, "notes": ["A carrier's mass is the harmonic mean over directions.", "The distance to the next band is the least at one k-point, among the states within 0.1 eV of the edge.", "Coordinates of k are in the reciprocal axes of the conventional cell.", "The remaining notes are on the crystal's structure and ground state.", "r²SCAN+U puts Cu's and Ag's filled d levels too high, so such a compound's gap is typically 1 to 2 eV too narrow, and can close."], "caution": "Some of these results are doubtful; see the notes after them.", "values": {"electron_mass_mₑ": 0.54, "electron_masses_by_direction_mₑ": {"along a": 0.54, "along c": 0.54, "along b": 0.56}, "electron_density_of_states_mass_mₑ": 0.54, "effective_density_of_conduction_states_at_300_K_per_cm3": 9.9e+18, "conduction_bottom_at": "Γ", "distance_to_the_next_conduction_band_eV": 1.7, "hole_mass_mₑ": 1.9, "hole_masses_by_direction_mₑ": {"along c": 1.0, "along b": 3.0, "along a": 3.5}, "hole_density_of_states_mass_mₑ": 6.4, "effective_density_of_valence_states_at_300_K_per_cm3": 4e+20, "valence_top_at": "zone-boundary point k = (0, 0.5, 0.5)", "distance_to_the_next_valence_band_eV": 0.0}, "structure": {"cell": {"a": 5.41, "b": 6.255, "c": 8.271}, "sites": [["Ag", "2a", 0, 0, 0], ["Ag", "4j", 0.5, 0, 0.2797], ["Co", "2c", 0.5, 0.5, 0], ["F", "4i", 0, 0, 0.2776], ["F", "8n", 0.2572, 0.295, 0]], "relaxed_in": "r²SCAN+U (U = 2.3 eV on Co)", "starting_structure": "a calculated one from the Open Quantum Materials Database"}, "ground_state": {"method": "r²SCAN+U", "program": "dft", "energy_above_hull_meV_per_atom": 92, "magnetic_order": "none"}, "notes_on_the_results": {"notes": ["The gap of these bands, 1.26 eV, is well under HSE06's with spin–orbit coupling, 2.55, but HSE06 can overstate the gaps of such compounds, so either may be the nearer.", "The remaining notes are on the crystal's structure and ground state.", "The crystal's relaxation began in space group Fm-3m with 10 atoms in the primitive cell, and didn't keep that symmetry.", "The crystal lies 92 meV per atom above another structure of this formula, one from Alexandria in space group P2_1/c."]}, "run_times": {"this_property": ["r²SCAN+U single point with band energies, 2 runs (10 atoms, 288 k-points): 7 s (bands at 72 k-points) and 10 s (bands at 9 k-points) on 4 vCPUs (AMD EPYC).", "r²SCAN+U single point with band energies, 4 runs (10 atoms, 288 k-points): from 8 s (bands at 320 k-points) to 12 s (bands at 259 k-points) on 16 vCPUs (AMD EPYC), summing to 42 s.", "BoltzTraP2, band interpolation and Boltzmann transport (10 atoms, 3 bands, 592 irreducible k-points): 24 s on 4 vCPUs (AMD EPYC).", "Together these used 14 vCPU-minutes."]}}